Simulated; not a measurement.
{"formula": "Rb2AgCaCl5", "space_group": "Cmc2_1", "property": "band gap", "method": {"name": "HSE06, without phonons or spin–orbit coupling, but for the values that name the coupling", "program": "dft"}, "caution": "The crystal's structure or ground state is in some doubt; see the notes after the results.", "structure": {"cell": {"a": 4.19, "b": 18.1, "c": 13.291}, "sites": [["Rb", "4a", 0, 0.1097, 0], ["Rb", "4a", 0, 0.1326, 0.3832], ["Ag", "4a", 0, 0.4862, 0.2252], ["Ca", "4a", 0, 0.2045, 0.6791], ["Cl", "4a", 0, 0.0566, 0.6322], ["Cl", "4a", 0, 0.2864, 0.0434], ["Cl", "4a", 0, 0.3087, 0.3145], ["Cl", "4a", 0, 0.3551, 0.6889], ["Cl", "4a", 0, 0.4961, 0.9105]], "relaxed_in": "r²SCAN+rVV10", "starting_structure": "a calculated one from the Alexandria database"}, "values": {"band_gap_eV": 4.62, "gap_type": "direct", "valence_top_at": "Γ", "conduction_bottom_at": "Γ", "least_direct_gap_eV": 4.62, "band_gap_with_spin_orbit_eV": 4.57}, "ground_state": {"method": "r²SCAN+rVV10", "program": "dft", "energy_above_hull_meV_per_atom": 13, "band_gap_eV": 3.58, "magnetic_order": "none"}, "notes_on_the_results": {"notes": ["The gap with spin–orbit coupling is HSE06's, less the 0.05 eV that the coupling takes from the gap in r²SCAN on this structure.", "The remaining notes are on the crystal's structure and ground state.", "The crystal's relaxation moved far from the starting structure."], "on_the_method": {"known_error": "In our tests on ten ionic halides to which it gave 4 to 6 eV, HSE06 was 1.1 to 2.6 eV narrower than the measured band gap."}}, "run_times": {"this_property": ["HSE06 single point with band energies (18 atoms, 10 k-points, bands at 3 k-points): 46 s on 16 vCPUs (Intel Xeon).", "r²SCAN single point, 2 runs (18 atoms): 26 s (20 k-points) and 84 s (80 k-points) on 4 vCPUs (Intel Xeon).", "r²SCAN single point with band energies (18 atoms, 20 k-points, bands at 48 k-points): 12 s on 16 vCPUs (AMD EPYC).", "r²SCAN single point with band energies (18 atoms, 20 k-points, bands at 4 k-points): 39 s on 4 vCPUs (Intel Xeon).", "r²SCAN+SOC single point with band energies (18 atoms, 20 k-points, with a search for the band edges over many further k-points): 74 s on 16 vCPUs (AMD EPYC).", "Together these used 45 vCPU-minutes.", "Of these, the runs added for a study of the band edges with spin–orbit coupling (methods run: r²SCAN, r²SCAN+SOC) used 33 vCPU-minutes.", "A calculation may also rest on runs that weren't added for it."]}}